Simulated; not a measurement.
{"title": "SiH₂Br₂(g) → SiH₂Br* + Br*, at neighbouring atoms of two dimers in one row (bare Si and bare Si) on otherwise H-covered Si(001)-2×1", "sort": "dissociative adsorption", "process": "epitaxy on Si from the vapour, or its doping, pretreatment or contamination", "equation": "SiH₂Br₂(g) → SiH₂Br* + Br*", "surface": "H-covered Si(001)-2×1: rows of dimers, eight to a cell. Each dangling bond bears H, except at the reacting site. The site is neighbouring atoms of two dimers in one row (Si and Si), which are bare. What it costs to uncover a site isn't counted. In the equation, * marks a group on the surface.", "molecules": ["dibromosilane"], "series": [{"series": "dissociative adsorption, as the reaction changes (crystal: Si; face: (001)-2×1; cover of the other sites: H; at neighbouring atoms of two dimers in one row (bare Si and bare Si))", "what_changes": "the reaction", "here": "SiH₂Br₂(g) → SiH₂Br* + Br*"}, {"series": "dissociative adsorption, as the site changes (reaction: SiH₂Br₂(g) → SiH₂Br* + Br*; crystal: Si; face: (001)-2×1; cover of the other sites: H)", "what_changes": "the site", "here": "at neighbouring atoms of two dimers in one row (bare Si and bare Si)"}], "method": {"slab": "The slab has 7 atomic layers, and was built at the bulk's r²SCAN+rVV10 lattice constants. Its lowest two layers are held, as is the underside's ending of H. The top's reconstruction and cover were chosen, and weren't tested against others. For this record DFT relaxed all but the 64 held atoms of the slab's 158 (Si₁₁₂H₄₆), in a periodic cell of 15.37 by 15.37 Å at 90° (2.36 nm²) that is 27.5 Å high.", "dft": "Plane-wave PAW DFT in our DFT code, with a cutoff of 510 eV (around which the plane waves fade out), the single k-point (0.25, 0.25), Gaussian smearing of 0.02 eV and a dipole correction. Each gas is one molecule in a box, at the same cutoff. Structures were converged on r²SCAN+rVV10's own forces, to 0.03 eV/Å unless a doubt says otherwise, by our optimiser, in which a learned potential only chooses the next point. Each energy is then a single point with a search for lower electronic states, magnetic ones included. The values in HSE06-D3(BJ), rev-vdW-DF2, RPBE and ωB97M-V are such single points on r²SCAN+rVV10's structures, and not those methods' own minima or saddles. RPBE has no dispersion term, so can put a state that dispersion binds, as it does a large adsorbed molecule, far too high.", "search": "Paths were searched with the potential PET-MAD (PET-MAD-S 1.6, learned from r²SCAN without spin), with D3(BJ) added. From 2 choices of reacting atoms it relaxed 111 poses with the bonds half made, tried to climb from 19 of them to saddles, and drove the bonds from 10 other starts, and found 10 paths, repeats included. 4 of the lowest paths were then tried in DFT. The record gives one that runs downhill from the gas if there is one, and otherwise the lowest, preferring those without side reactions. Each saddle has a negative curvature in DFT, and was followed down on both sides. A lower path, or another reaction altogether, may exist. Any barrier between the gas and the path's start wasn't searched for in DFT.", "zero_point_terms": "They are harmonic, from the vibrations of 14 atoms at and around the reacting bonds, with all the others held. Each is for r²SCAN+rVV10's own states, and needn't suit a method whose value is between others."}, "known_errors": ["This sort of step missed our check against measurements. Against 3 measured activation energies of hydrides' and HCl's sticking on Si(001) and Ge(001), with zero-point terms added and the lowest of our mechanisms for each, r²SCAN+rVV10 was off by 0.33 eV on average (98% of their mean size), and too low in each. On the same structures the error was 0.26 eV (77%) in HSE06-D3(BJ), 0.21 eV (62%) in rev-vdW-DF2, 0.19 eV (57%) in RPBE. An apparent activation energy of sticking is only a rough measure of the saddle's energy from the gas.", "In 94 random steps of this kind, a second search with two to four times the tries found a path more than 0.1 eV lower, or one with no barrier, in 6, where barriers averaged 1.0 eV. Six slower ones hadn't ended, and neither search can find a mechanism that wasn't among its routes.", "On our structures, mostly of non-metals, VASP's single points repeated 133 of r²SCAN+rVV10's barriers to 0.008 eV on average (1% of their mean size), and 159 reaction energies to 0.012 eV (1%). A finer k-mesh moved such values by under 0.01 eV on average (under 1%), and by 0.17 eV at most.", "Energies are electronic ones, extrapolated to no smearing, with no zero-point, thermal or entropy terms and no spin–orbit coupling. They hold for this slab and coverage, and the slab's size wasn't varied for this case."], "doubts": ["Some of these results are doubtful; see the notes after them."], "reacting_bonds": {"site_and_mechanism": "SiH₂Br goes to a surface Si atom and Br to the other", "bonds_to_form": ["Si159–Si15", "Br160–Si11"], "bonds_to_break": ["Si159–Br160"]}, "outcome": "One saddle was found on the path.", "values": [{"quantity": "barrier", "definition": "The energy of the saddle less that of the path's start.", "eV": {"r²SCAN+rVV10": 0.0, "HSE06-D3(BJ)": -0.01, "rev-vdW-DF2": 0.01, "RPBE": 0.02, "ωB97M-V": 0.01}, "agreement": "The slab's 4 methods with dispersion lie on both sides of zero, and span 0.02 eV.", "zero_point_term_to_add_eV": {"r²SCAN+rVV10": -0.01}}, {"quantity": "saddle's energy from the gas", "definition": "The energy of the saddle less that of the reactants apart. It's negative where the saddle lies below the gas's level.", "eV": {"r²SCAN+rVV10": -0.42, "HSE06-D3(BJ)": -0.7, "rev-vdW-DF2": -0.63, "RPBE": 0.13, "ωB97M-V": -0.72}, "agreement": "The slab's 4 methods with dispersion agree on the sign, and span 0.30 eV, or 71% of r²SCAN+rVV10's value. RPBE, without dispersion, has the opposite sign to r²SCAN+rVV10.", "zero_point_term_to_add_eV": {"r²SCAN+rVV10": -0.01}}, {"quantity": "reverse barrier", "definition": "The energy of the saddle less that of the path's end.", "eV": {"r²SCAN+rVV10": 2.2, "HSE06-D3(BJ)": 2.19, "rev-vdW-DF2": 2.02, "RPBE": 2.1, "ωB97M-V": 2.28}, "agreement": "The slab's 4 methods with dispersion span 0.26 eV, or 12% of r²SCAN+rVV10's value.", "zero_point_term_to_add_eV": {"r²SCAN+rVV10": -0.03}}, {"quantity": "largest rise", "definition": "Each method's own largest rise from one state to a later one, between the reactants and the products, among the states that it calculated. In r²SCAN+rVV10 it's from the path's start to the saddle.", "eV": {"r²SCAN+rVV10": 0.0, "HSE06-D3(BJ)": 0.0, "rev-vdW-DF2": 0.01, "RPBE": 0.13, "ωB97M-V": 0.01}, "agreement": "The slab's 4 methods with dispersion span 0.01 eV.", "zero_point_term_to_add_eV": {"r²SCAN+rVV10": -0.01}}, {"quantity": "adsorption energy", "definition": "The energy of the path's start less that of the reactants apart. It's negative where the gas binds, before it reacts. Only places near the reacting sites were searched.", "eV": {"r²SCAN+rVV10": -0.42, "HSE06-D3(BJ)": -0.68, "rev-vdW-DF2": -0.64, "RPBE": 0.11, "ωB97M-V": -0.73}, "agreement": "The slab's 4 methods with dispersion agree on the sign, and span 0.31 eV, or 74% of r²SCAN+rVV10's value. RPBE, without dispersion, has the opposite sign to r²SCAN+rVV10.", "zero_point_term_to_add_eV": {"r²SCAN+rVV10": 0.0}}, {"quantity": "reaction energy", "definition": "The energy of the path's end less that of the reactants apart. It's negative where the step releases energy. The product is the minimum in which this path ends, and may not be the lowest.", "eV": {"r²SCAN+rVV10": -2.63, "HSE06-D3(BJ)": -2.89, "rev-vdW-DF2": -2.65, "RPBE": -1.97, "ωB97M-V": -3.0}, "agreement": "The slab's 4 methods with dispersion agree on the sign, and span 0.37 eV, or 14% of r²SCAN+rVV10's value. RPBE, without dispersion, has the same sign as r²SCAN+rVV10.", "zero_point_term_to_add_eV": {"r²SCAN+rVV10": 0.02}}], "rate_constants": {"about": "log₁₀ of rates in s⁻¹ over one saddle at one site, by harmonic transition-state theory. Each takes its method's energies, and r²SCAN+rVV10's quantum vibrations of the atoms that the zero-point terms cover, with those under 50 cm⁻¹ raised to that. The spread is that of the methods with dispersion. It isn't the whole error, since tunnelling, other paths, anharmonic motion and the other atoms' entropy are left out. None is given where a barrier is too low for the theory, or from a molecule that the method binds by under 3kT. They haven't been checked against measurements, and aren't rates of growth or etching.", "tables": [{"of": "From the gas over the saddle. It's for a free site and an ideal gas at 1 Torr, and holds while adsorbed molecules mostly desorb again. None is given where they would mostly fill the site.", "rates": [{"celsius": 400, "log10_per_second": {"r²SCAN+rVV10": 3.4, "HSE06-D3(BJ)": null, "rev-vdW-DF2": null, "RPBE": -0.7, "ωB97M-V": null}}, {"celsius": 600, "log10_per_second": {"r²SCAN+rVV10": 2.9, "HSE06-D3(BJ)": null, "rev-vdW-DF2": 4.1, "RPBE": -0.3, "ωB97M-V": null}}, {"celsius": 800, "log10_per_second": {"r²SCAN+rVV10": 2.6, "HSE06-D3(BJ)": 3.9, "rev-vdW-DF2": 3.6, "RPBE": 0.0, "ωB97M-V": 4.0}, "spread_in_decades": 1.4}, {"celsius": 1000, "log10_per_second": {"r²SCAN+rVV10": 2.4, "HSE06-D3(BJ)": 3.5, "rev-vdW-DF2": 3.3, "RPBE": 0.2, "ωB97M-V": 3.6}, "spread_in_decades": 1.2}]}, {"of": "Backwards from the path's end over the saddle.", "rates": [{"celsius": 400, "log10_per_second": {"r²SCAN+rVV10": -3.9, "HSE06-D3(BJ)": -3.8, "rev-vdW-DF2": -2.5, "RPBE": -3.1, "ωB97M-V": -4.4}, "spread_in_decades": 1.9}, {"celsius": 600, "log10_per_second": {"r²SCAN+rVV10": -0.1, "HSE06-D3(BJ)": -0.1, "rev-vdW-DF2": 1.0, "RPBE": 0.5, "ωB97M-V": -0.5}, "spread_in_decades": 1.5}, {"celsius": 800, "log10_per_second": {"r²SCAN+rVV10": 2.2, "HSE06-D3(BJ)": 2.3, "rev-vdW-DF2": 3.1, "RPBE": 2.7, "ωB97M-V": 1.9}, "spread_in_decades": 1.2}, {"celsius": 1000, "log10_per_second": {"r²SCAN+rVV10": 3.9, "HSE06-D3(BJ)": 3.9, "rev-vdW-DF2": 4.6, "RPBE": 4.3, "ωB97M-V": 3.6}, "spread_in_decades": 1.0}]}]}, "notes": ["In the potential, 1 of the 10 paths that were found reached the product with no saddle."], "states": {"about": "All of these are r²SCAN+rVV10's, unless a key names another method. An atom's number is its place in the cell, and a bonded neighbour is any atom within about 1.3 times the sum of the covalent radii, which at a saddle can be a mere contact. Energies count from the surface before the step, with any arriving gas far away. An imaginary wavenumber is from DFT's curvature along a direction that the optimiser's model gave, so its size is a lower limit. Stiff vibrations are the harmonic ones above 1300 cm⁻¹, of the atoms around the reacting bonds alone. Bader's charges are left out where their basins were doubtful, and on a slab with covalent bonds between like atoms, where their signs can mislead. Löwdin's are on another scale, and are too positive by the electrons that their orbitals miss, as their mean shows. Atoms' moments are Hirshfeld's. A slab's gap and edges are those of the whole thin slab at its k-points, surface states and underside included, so they aren't the material's own. Those points omit Γ, so they can overstate even the slab's gap, and serve only to compare states. Where a molecule has no bound empty level, its LUMO is a state of its box. The dipole is the whole cell's, and is positive where its positive end is on top.", "in_order": [{"state": "the surface before the step", "is": "a minimum", "stiff_vibrations_per_cm": [2157, 2160], "bonded_neighbours_Å": {"Si11": "Si27 2.34, Si23 2.34, Si12 2.40", "Si15": "Si31 2.34, Si27 2.34, Si16 2.40"}, "loewdin_charges_e": {"Si11": 0.03, "Si15": 0.02, "mean of all atoms": 0.04}, "moments_muB": {"cell": 0.0, "Si15": -0.57, "Si11": 0.57}, "gap_eV": {"r²SCAN+rVV10": 1.24, "HSE06-D3(BJ)": 1.55}, "band_edges_from_the_vacuum_eV": {"r²SCAN+rVV10": {"highest_filled": -5.13, "lowest_empty": -3.89}, "HSE06-D3(BJ)": {"highest_filled": -5.3, "lowest_empty": -3.74}}, "dipole_e_Å": 0.19}, {"state": "the arriving gas", "is": "a molecule of SiH₂Br₂", "lengths_Å": {"Si159–Br160": 2.2}, "stiff_vibrations_per_cm": [2257, 2273], "bonded_neighbours_Å": {"Si159": "H162 1.47, H163 1.47, Br160 2.20, Br161 2.20", "Br160": "Si159 2.20"}, "loewdin_charges_e": {"Si159": 0.82, "Br160": -0.19, "mean of all atoms": 0.06}, "homo_lumo_gap_eV": {"r²SCAN+rVV10": 6.38, "HSE06-D3(BJ)": 7.02}}, {"state": "the path's start", "is": "a minimum", "energy_eV": -0.42, "lengths_Å": {"Si159–Si15": 3.38, "Br160–Si11": 2.61, "Si159–Br160": 2.31}, "stiff_vibrations_per_cm": [2139, 2157, 2277, 2335], "bonded_neighbours_Å": {"Si11": "Si27 2.32, Si23 2.34, Si12 2.40, Br160 2.61", "Si15": "Si27 2.37, Si31 2.39, Si16 2.43", "Si159": "H162 1.46, H163 1.47, Br161 2.22, Br160 2.31", "Br160": "Si159 2.31, Si11 2.61"}, "loewdin_charges_e": {"Si11": 0.21, "Si15": -0.24, "Si159": 0.76, "Br160": -0.02, "mean of all atoms": 0.04}, "gap_eV": {"r²SCAN+rVV10": 1.23, "HSE06-D3(BJ)": 1.6}, "dipole_e_Å": 0.34}, {"state": "the saddle", "is": "a saddle", "energy_eV": -0.42, "lengths_Å": {"Si159–Si15": 3.21, "Br160–Si11": 2.58, "Si159–Br160": 2.32}, "angles_deg": {"Br160–Si159–Si15": 90, "Si159–Br160–Si11": 110}, "imaginary_wavenumber_per_cm": 29, "stiff_vibrations_per_cm": [2140, 2158, 2265, 2334], "bonded_neighbours_Å": {"Si11": "Si27 2.32, Si23 2.34, Si12 2.40, Br160 2.58", "Si15": "Si27 2.37, Si31 2.40, Si16 2.43", "Si159": "H162 1.46, H163 1.47, Br161 2.24, Br160 2.32", "Br160": "Si159 2.32, Si11 2.58"}, "loewdin_charges_e": {"Si11": 0.21, "Si15": -0.23, "Si159": 0.74, "Br160": -0.01, "mean of all atoms": 0.04}, "gap_eV": {"r²SCAN+rVV10": 1.31, "HSE06-D3(BJ)": 1.7}, "dipole_e_Å": 0.27}, {"state": "the path's end", "is": "a minimum", "energy_eV": -2.63, "lengths_Å": {"Si159–Si15": 2.35, "Br160–Si11": 2.25, "Si159–Br160": 4.01}, "stiff_vibrations_per_cm": [2167, 2173, 2208, 2221], "bonded_neighbours_Å": {"Si11": "Br160 2.25, Si23 2.35, Si27 2.35, Si12 2.41", "Si15": "Si159 2.35, Si27 2.36, Si31 2.36, Si16 2.41", "Si159": "H163 1.48, H162 1.48, Br161 2.23, Si15 2.35", "Br160": "Si11 2.25"}, "loewdin_charges_e": {"Si11": 0.29, "Si15": -0.01, "Si159": 0.56, "Br160": -0.19, "mean of all atoms": 0.04}, "gap_eV": {"r²SCAN+rVV10": 1.96, "HSE06-D3(BJ)": 2.41}, "dipole_e_Å": -0.08}]}, "structures": {"about": "Positions in Å of the reacting groups and the atoms that hold them, with the vacuum along +z. The slab is periodic in its plane, so two bonded atoms may be printed a cell apart. The minima and saddles are r²SCAN+rVV10's.", "the path's start": "Si11 8.47 7.76 14.69; Si12 10.85 7.71 14.94; Si15 8.31 11.51 15.26; Si16 10.73 11.53 15.01; Si23 7.77 5.73 13.75; Si27 7.80 9.77 13.73; Si31 7.81 13.36 13.82; Si159 6.40 9.82 17.48; Br160 7.72 7.95 17.18; Br161 4.83 9.19 18.92; H162 7.25 10.80 18.15; H163 5.75 10.05 16.18", "the saddle": "Si11 8.47 7.76 14.70; Si12 10.86 7.71 14.94; Si15 8.31 11.49 15.25; Si16 10.73 11.53 15.01; Si23 7.76 5.73 13.77; Si27 7.81 9.76 13.71; Si31 7.81 13.36 13.83; Si159 6.46 9.98 17.39; Br160 7.77 8.08 17.16; Br161 4.89 9.30 18.83; H162 7.26 10.96 18.13; H163 5.76 10.17 16.12", "the path's end": "Si11 8.40 7.68 14.94; Si12 10.81 7.69 14.99; Si15 8.40 11.53 15.00; Si16 10.81 11.54 14.99; Si23 7.79 5.75 13.74; Si27 7.79 9.62 13.76; Si31 7.80 13.45 13.76; Si159 7.43 11.63 17.13; Br160 7.52 7.62 17.01; Br161 8.87 11.00 18.72; H162 7.04 13.03 17.44; H163 6.23 10.77 17.22"}, "notes_on_the_results": {"doubts": ["One of the potential's lowest adsorbed complexes reacted as DFT relaxed it, by this step or another, so there may be a way with no barrier, or a deeper well before the saddle."]}, "run_times": ["relaxations with the learned potential PET-MAD and D3(BJ) (158 atoms): 51 s on 8 vCPUs (AMD EPYC).", "r²SCAN+rVV10 relaxation in our DFT code, with the learned potential PET-MAD choosing the steps, 8 runs (158 to 163 atoms): 43 to 1,847 s each on 16 vCPUs (AMD EPYC, Intel Xeon).", "r²SCAN+rVV10 single point in our DFT code, with a search for lower electronic states, 11 runs (158 to 163 atoms): 191 to 514 s each on 16 vCPUs (AMD EPYC, Intel Xeon).", "search for the step's paths with the learned potential PET-MAD and D3(BJ) (163 atoms): 1,854 s on 16 vCPUs (AMD EPYC).", "r²SCAN+rVV10 relaxation of a molecule in our DFT code, with the learned potential PET-MAD choosing the steps (5 atoms): 19 s on 8 vCPUs (AMD EPYC).", "r²SCAN+rVV10 single point of a molecule in our DFT code, with a search for lower electronic states (5 atoms): 18 s on 8 vCPUs (AMD EPYC).", "r²SCAN+rVV10 search for saddles and their ends in our DFT code, with the learned potential PET-MAD choosing the steps (163 atoms): 4,278 s on 16 vCPUs (AMD EPYC).", "rev-vdW-DF2 single point of a molecule in our DFT code, with a search for lower electronic states (5 atoms): 23 s on 8 vCPUs (Intel Xeon).", "RPBE single point of a molecule in our DFT code, with a search for lower electronic states (5 atoms): 11 s on 8 vCPUs (Intel Xeon).", "HSE06-D3(BJ) single point of a molecule in our DFT code, with a search for lower electronic states (5 atoms): 27 s on 8 vCPUs (Intel Xeon).", "ωB97M-V single point of a molecule in our DFT code, with a search for lower electronic states (5 atoms): 184 s on 8 vCPUs (Intel Xeon).", "rev-vdW-DF2 single point in our DFT code, with a search for lower electronic states (158 atoms): 150 s on 16 vCPUs (AMD EPYC).", "RPBE single point in our DFT code, with a search for lower electronic states (158 atoms): 111 s on 16 vCPUs (AMD EPYC).", "HSE06-D3(BJ) single point in our DFT code, with a search for lower electronic states (158 atoms): 21 s on one H200.", "ωB97M-V single point in our DFT code, with a search for lower electronic states (158 atoms): 83 s on one H200.", "rev-vdW-DF2 single points on 3 structures in our DFT code, with a search for lower electronic states (163 atoms): 255 s on 16 vCPUs (AMD EPYC).", "RPBE single points on 3 structures in our DFT code, with a search for lower electronic states (163 atoms): 368 s on 16 vCPUs (Intel Xeon).", "HSE06-D3(BJ) single points on 3 structures in our DFT code, with a search for lower electronic states (163 atoms): 3,941 s on 16 vCPUs (Intel Xeon).", "a run of our DFT code that needed more memory (163 atoms): 3,740 s on 16 vCPUs (Intel Xeon).", "ωB97M-V single points on 3 structures in our DFT code, with a search for lower electronic states (163 atoms): 241 s on one H100.", "r²SCAN+rVV10 force constants by finite differences in our DFT code, 4 runs (158 to 163 atoms): 1,118 to 2,330 s each on 16 vCPUs (AMD EPYC, Intel Xeon).", "r²SCAN+rVV10 force constants by finite differences in our DFT code (5 atoms): 123 s on 8 vCPUs (Intel Xeon)."]}